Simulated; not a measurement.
{"series": "A film of tetragonal (P4mm) KNbO₃ (001), 16 cation planes thick, ending in NbO₂ below and KO above, at the polar bulk's lattice, between two like electrodes", "what_changes": "both electrodes", "about": "These values are gathered from the members' own records, and the series may have further members that aren't given here. A pair of members is compared in the methods that have both. The methods disagree on it if two put it in opposite orders, each by more than any stated margin, and it's otherwise too close to tell if one is within that margin. Signs are counted likewise. A percentage is null where the mean size is within the margin. Agreement between methods doesn't show that they're right.", "quantities": [{"quantity": "the electron barrier at the top electrode, with the polarisation pointing towards it, with HSE06's band edges, in eV", "methods_and_checks": ["Each is a shorted, periodic stack at 0 K, relaxed in r²SCAN+rVV10 in VASP from one domain, with interfaces that the learned potential PET-MAD proposed. The other methods are single points on that structure. The electrodes are strained onto the film, by amounts and in cells that can differ between members. An alloy is one ordered arrangement. A stack with an electrode of pure Fe, Co or Ni has collinear spin, and any other has no spin, even if it's magnetic. A barrier is the distance from the Fermi level to the film's band edge, extrapolated to its outermost cations along the straight line of the electrostatic potential at its middle's atoms, whose slope is the field. In a polar (001) fluorite that line is fitted with a tail from each face, which falls to 31% a plane, so its field is the one that the middle would have without the faces' distortions. The values with HSE06's edges are r²SCAN+rVV10's, moved by HSE06's shift of the edge in the film's bulk, so for one bulk their changes are r²SCAN+rVV10's own. These ideal interfaces miss our marks against measured ones, which are rough, oxidised and full of defects. Our 52 barriers with HSE06's edges are a mean of 0.6 eV (28%) off, counting three that we couldn't calculate as wholly wrong, and their changes between electrodes 0.47 eV (94%), with 71% of signs right. In GaN the Fermi level always came out too near the valence band, by up to 1.2 eV. In our own tests, HSE06 in the whole stack differed from its edges alone by a mean of 0.15 eV, and by up to 0.7 (25%). An electrode twice as thick moved two stacks' barriers by up to 0.07 eV (3%), and Quantum ESPRESSO matched VASP's PBEsol barriers to a mean of 0.01 eV (under 1%). Faces of nearly the same energy can have very different barriers, and the search can miss a lower one. Between HfO₂, Hf₀.₅Zr₀.₅O₂ and ZrO₂ on one electrode, beyond the usual shift between those films, 30% of the barriers differed by over 0.25 eV (14% of their mean), and the worst by 2.5 eV, which can reverse the change on switching. So such a difference may come from the face that was found, and not from the film or electrode."]}, {"quantity": "the electron barrier at the top electrode, with the polarisation pointing towards it, in eV", "methods_and_checks": ["Each is a shorted, periodic stack at 0 K, relaxed in r²SCAN+rVV10 in VASP from one domain, with interfaces that the learned potential PET-MAD proposed. The other methods are single points on that structure. The electrodes are strained onto the film, by amounts and in cells that can differ between members. An alloy is one ordered arrangement. A stack with an electrode of pure Fe, Co or Ni has collinear spin, and any other has no spin, even if it's magnetic. A barrier is the distance from the Fermi level to the film's band edge, extrapolated to its outermost cations along the straight line of the electrostatic potential at its middle's atoms, whose slope is the field. In a polar (001) fluorite that line is fitted with a tail from each face, which falls to 31% a plane, so its field is the one that the middle would have without the faces' distortions. These ideal interfaces miss our marks against measured ones, which are rough, oxidised and full of defects. Our 52 barriers with HSE06's edges are a mean of 0.6 eV (28%) off, counting three that we couldn't calculate as wholly wrong, and their changes between electrodes 0.47 eV (94%), with 71% of signs right. In GaN the Fermi level always came out too near the valence band, by up to 1.2 eV. In our own tests, HSE06 in the whole stack differed from its edges alone by a mean of 0.15 eV, and by up to 0.7 (25%). An electrode twice as thick moved two stacks' barriers by up to 0.07 eV (3%), and Quantum ESPRESSO matched VASP's PBEsol barriers to a mean of 0.01 eV (under 1%). Faces of nearly the same energy can have very different barriers, and the search can miss a lower one. Between HfO₂, Hf₀.₅Zr₀.₅O₂ and ZrO₂ on one electrode, beyond the usual shift between those films, 30% of the barriers differed by over 0.25 eV (14% of their mean), and the worst by 2.5 eV, which can reverse the change on switching. So such a difference may come from the face that was found, and not from the film or electrode."]}, {"quantity": "the upward polarisation in the film's middle, as a share of the bulk's at the same strain, after relaxing from the upward state", "methods_and_checks": ["Each is a shorted, periodic stack at 0 K, relaxed in r²SCAN+rVV10 in VASP from one domain, with interfaces that the learned potential PET-MAD proposed. The other methods are single points on that structure. The electrodes are strained onto the film, by amounts and in cells that can differ between members. An alloy is one ordered arrangement. A stack with an electrode of pure Fe, Co or Ni has collinear spin, and any other has no spin, even if it's magnetic. The barriers' changes on switching also miss our mark. Eight are a mean of 0.7 eV (130%) from measured ones, which is worse than guessing no change. SrRuO₃'s screening length on BaTiO₃ is 2.1 and 3.4 times two measured ones. An electrode twice as thick moved two stacks' changes by 0.05 eV (14 and 10%). Faces of nearly the same energy can have very different barriers, and the search can miss a lower one. Between HfO₂, Hf₀.₅Zr₀.₅O₂ and ZrO₂ on one electrode, beyond the usual shift between those films, 30% of the barriers differed by over 0.25 eV (14% of their mean), and the worst by 2.5 eV, which can reverse the change on switching. So such a difference may come from the face that was found, and not from the film or electrode."], "members": [{"member": "Ag(001)", "note": "Its cell has 16 Å², with an electrode strained by up to 3%. Polarised downwards: Its polarisation reversed. It has doubts on the k-mesh. ", "r²SCAN+rVV10": 1.2}, {"member": "Al(001)", "note": "Its cell has 16 Å², with an electrode strained by up to 0%. It has doubts on a distorted electrode and the k-mesh. ", "r²SCAN+rVV10": 0.79}, {"member": "Au(001)", "note": "Its cell has 16 Å², with an electrode strained by up to 3%. Polarised downwards: Its polarisation reversed. It has doubts on the k-mesh and carriers that may spill into the film in r²SCAN+rVV10.", "r²SCAN+rVV10": 1.18}, {"member": "Co-ended CoAl(001)", "note": "Its cell has 16 Å², with an electrode strained by up to 0%. Polarised downwards: Its polarisation reversed. It has doubts on the k-mesh and spin. ", "r²SCAN+rVV10": 0.81}, {"member": "Ir(001)", "note": "Its cell has 16 Å², with an electrode strained by up to 3%. Polarised downwards: Its polarisation reversed. It has doubts on the k-mesh and carriers that may spill into the film in r²SCAN+rVV10.", "r²SCAN+rVV10": 0.92}, {"member": "Ir-ended IrAl(001)", "note": "Its cell has 16 Å², with an electrode strained by up to 6%. Polarised downwards: Its polarisation reversed. It has doubts on the k-mesh. ", "r²SCAN+rVV10": 0.88}, {"member": "Ni-ended NiAl(001)", "note": "Its cell has 16 Å², with an electrode strained by up to 2%. Polarised downwards: Its polarisation reversed. It has doubts on the k-mesh. ", "r²SCAN+rVV10": 0.95}, {"member": "Pd(001)", "note": "Its cell has 16 Å², with an electrode strained by up to 2%. Polarised downwards: Its polarisation reversed. It has doubts on the k-mesh, spin and carriers that may spill into the film in r²SCAN+rVV10.", "r²SCAN+rVV10": 1.09}, {"member": "Pt(001)", "note": "Its cell has 16 Å², with an electrode strained by up to 1%. Polarised downwards: Its polarisation reversed. It has doubts on the k-mesh and carriers that may spill into the film in r²SCAN+rVV10.", "r²SCAN+rVV10": 0.99}, {"member": "Rh(001)", "note": "Its cell has 16 Å², with an electrode strained by up to 5%. Polarised downwards: Its polarisation reversed. It has doubts on the k-mesh and carriers that may spill into the film in r²SCAN+rVV10.", "r²SCAN+rVV10": 0.95}, {"member": "Rh-ended RhAl(001)", "note": "Its cell has 16 Å², with an electrode strained by up to 6%. Polarised downwards: Its polarisation reversed. It has doubts on the k-mesh. ", "r²SCAN+rVV10": 0.95}, {"member": "Ru-ended RuAl(001)", "note": "Its cell has 16 Å², with an electrode strained by up to 6%. It has doubts on the k-mesh and spin. ", "r²SCAN+rVV10": 0.71}, {"member": "TiC(001)", "note": "Its cell has 16 Å², with an electrode strained by up to 8%. It has doubts on the k-mesh. ", "r²SCAN+rVV10": 0.69}, {"member": "TiN(001)", "note": "Its cell has 16 Å², with an electrode strained by up to 6%. Polarised upwards: Its polar displacements reverse part of the way across, and point inwards on both sides, so its polarisation and field are only means over two opposed domains. It has doubts on the k-mesh and a rough line-up. "}, {"member": "V(001)", "note": "Its cell has 16 Å², with an electrode strained by up to 6%. Polarised upwards: Its polarisation reversed. It has doubts on the k-mesh. ", "r²SCAN+rVV10": -1.02}, {"member": "VN(001)", "note": "Its cell has 16 Å², with an electrode strained by up to 3%. Polarised upwards: Its polar displacements reverse part of the way across, and point inwards on both sides, so its polarisation and field are only means over two opposed domains. It has doubts on the k-mesh and a rough line-up. ", "r²SCAN+rVV10": -0.09}]}, {"quantity": "the downward polarisation in the film's middle, as a share of the bulk's at the same strain, after relaxing from the downward state", "methods_and_checks": ["Each is a shorted, periodic stack at 0 K, relaxed in r²SCAN+rVV10 in VASP from one domain, with interfaces that the learned potential PET-MAD proposed. The other methods are single points on that structure. The electrodes are strained onto the film, by amounts and in cells that can differ between members. An alloy is one ordered arrangement. A stack with an electrode of pure Fe, Co or Ni has collinear spin, and any other has no spin, even if it's magnetic. The barriers' changes on switching also miss our mark. Eight are a mean of 0.7 eV (130%) from measured ones, which is worse than guessing no change. SrRuO₃'s screening length on BaTiO₃ is 2.1 and 3.4 times two measured ones. An electrode twice as thick moved two stacks' changes by 0.05 eV (14 and 10%). Faces of nearly the same energy can have very different barriers, and the search can miss a lower one. Between HfO₂, Hf₀.₅Zr₀.₅O₂ and ZrO₂ on one electrode, beyond the usual shift between those films, 30% of the barriers differed by over 0.25 eV (14% of their mean), and the worst by 2.5 eV, which can reverse the change on switching. So such a difference may come from the face that was found, and not from the film or electrode."], "members": [{"member": "Ag(001)", "note": "Its cell has 16 Å², with an electrode strained by up to 3%. Polarised downwards: Its polarisation reversed. It has doubts on the k-mesh. ", "r²SCAN+rVV10": -1.2}, {"member": "Al(001)", "note": "Its cell has 16 Å², with an electrode strained by up to 0%. It has doubts on a distorted electrode and the k-mesh. ", "r²SCAN+rVV10": 0.74}, {"member": "Au(001)", "note": "Its cell has 16 Å², with an electrode strained by up to 3%. Polarised downwards: Its polarisation reversed. It has doubts on the k-mesh and carriers that may spill into the film in r²SCAN+rVV10.", "r²SCAN+rVV10": -1.2}, {"member": "Co-ended CoAl(001)", "note": "Its cell has 16 Å², with an electrode strained by up to 0%. Polarised downwards: Its polarisation reversed. It has doubts on the k-mesh and spin. ", "r²SCAN+rVV10": -0.82}, {"member": "Ir(001)", "note": "Its cell has 16 Å², with an electrode strained by up to 3%. Polarised downwards: Its polarisation reversed. It has doubts on the k-mesh and carriers that may spill into the film in r²SCAN+rVV10.", "r²SCAN+rVV10": -0.93}, {"member": "Ir-ended IrAl(001)", "note": "Its cell has 16 Å², with an electrode strained by up to 6%. Polarised downwards: Its polarisation reversed. It has doubts on the k-mesh. ", "r²SCAN+rVV10": -0.89}, {"member": "Ni-ended NiAl(001)", "note": "Its cell has 16 Å², with an electrode strained by up to 2%. Polarised downwards: Its polarisation reversed. It has doubts on the k-mesh. ", "r²SCAN+rVV10": -0.95}, {"member": "Pd(001)", "note": "Its cell has 16 Å², with an electrode strained by up to 2%. Polarised downwards: Its polarisation reversed. It has doubts on the k-mesh, spin and carriers that may spill into the film in r²SCAN+rVV10.", "r²SCAN+rVV10": -1.08}, {"member": "Pt(001)", "note": "Its cell has 16 Å², with an electrode strained by up to 1%. Polarised downwards: Its polarisation reversed. It has doubts on the k-mesh and carriers that may spill into the film in r²SCAN+rVV10."}, {"member": "Rh(001)", "note": "Its cell has 16 Å², with an electrode strained by up to 5%. Polarised downwards: Its polarisation reversed. It has doubts on the k-mesh and carriers that may spill into the film in r²SCAN+rVV10.", "r²SCAN+rVV10": -0.95}, {"member": "Rh-ended RhAl(001)", "note": "Its cell has 16 Å², with an electrode strained by up to 6%. Polarised downwards: Its polarisation reversed. It has doubts on the k-mesh. ", "r²SCAN+rVV10": -0.94}, {"member": "Ru-ended RuAl(001)", "note": "Its cell has 16 Å², with an electrode strained by up to 6%. It has doubts on the k-mesh and spin. ", "r²SCAN+rVV10": 0.85}, {"member": "TiC(001)", "note": "Its cell has 16 Å², with an electrode strained by up to 8%. It has doubts on the k-mesh. ", "r²SCAN+rVV10": 0.44}, {"member": "TiN(001)", "note": "Its cell has 16 Å², with an electrode strained by up to 6%. Polarised upwards: Its polar displacements reverse part of the way across, and point inwards on both sides, so its polarisation and field are only means over two opposed domains. It has doubts on the k-mesh and a rough line-up. ", "r²SCAN+rVV10": 0.94}, {"member": "V(001)", "note": "Its cell has 16 Å², with an electrode strained by up to 6%. Polarised upwards: Its polarisation reversed. It has doubts on the k-mesh. ", "r²SCAN+rVV10": 1.02}, {"member": "VN(001)", "note": "Its cell has 16 Å², with an electrode strained by up to 3%. Polarised upwards: Its polar displacements reverse part of the way across, and point inwards on both sides, so its polarisation and field are only means over two opposed domains. It has doubts on the k-mesh and a rough line-up. ", "r²SCAN+rVV10": 0.97}]}, {"quantity": "the electron barrier at the top electrode, with the polarisation pointing away from it, with HSE06's band edges, in eV", "methods_and_checks": ["Each is a shorted, periodic stack at 0 K, relaxed in r²SCAN+rVV10 in VASP from one domain, with interfaces that the learned potential PET-MAD proposed. The other methods are single points on that structure. The electrodes are strained onto the film, by amounts and in cells that can differ between members. An alloy is one ordered arrangement. A stack with an electrode of pure Fe, Co or Ni has collinear spin, and any other has no spin, even if it's magnetic. A barrier is the distance from the Fermi level to the film's band edge, extrapolated to its outermost cations along the straight line of the electrostatic potential at its middle's atoms, whose slope is the field. In a polar (001) fluorite that line is fitted with a tail from each face, which falls to 31% a plane, so its field is the one that the middle would have without the faces' distortions. The values with HSE06's edges are r²SCAN+rVV10's, moved by HSE06's shift of the edge in the film's bulk, so for one bulk their changes are r²SCAN+rVV10's own. These ideal interfaces miss our marks against measured ones, which are rough, oxidised and full of defects. Our 52 barriers with HSE06's edges are a mean of 0.6 eV (28%) off, counting three that we couldn't calculate as wholly wrong, and their changes between electrodes 0.47 eV (94%), with 71% of signs right. In GaN the Fermi level always came out too near the valence band, by up to 1.2 eV. In our own tests, HSE06 in the whole stack differed from its edges alone by a mean of 0.15 eV, and by up to 0.7 (25%). An electrode twice as thick moved two stacks' barriers by up to 0.07 eV (3%), and Quantum ESPRESSO matched VASP's PBEsol barriers to a mean of 0.01 eV (under 1%). Faces of nearly the same energy can have very different barriers, and the search can miss a lower one. Between HfO₂, Hf₀.₅Zr₀.₅O₂ and ZrO₂ on one electrode, beyond the usual shift between those films, 30% of the barriers differed by over 0.25 eV (14% of their mean), and the worst by 2.5 eV, which can reverse the change on switching. So such a difference may come from the face that was found, and not from the film or electrode."]}, {"quantity": "the electron barrier at the top electrode, with the polarisation pointing away from it, in eV", "methods_and_checks": ["Each is a shorted, periodic stack at 0 K, relaxed in r²SCAN+rVV10 in VASP from one domain, with interfaces that the learned potential PET-MAD proposed. The other methods are single points on that structure. The electrodes are strained onto the film, by amounts and in cells that can differ between members. An alloy is one ordered arrangement. A stack with an electrode of pure Fe, Co or Ni has collinear spin, and any other has no spin, even if it's magnetic. A barrier is the distance from the Fermi level to the film's band edge, extrapolated to its outermost cations along the straight line of the electrostatic potential at its middle's atoms, whose slope is the field. In a polar (001) fluorite that line is fitted with a tail from each face, which falls to 31% a plane, so its field is the one that the middle would have without the faces' distortions. These ideal interfaces miss our marks against measured ones, which are rough, oxidised and full of defects. Our 52 barriers with HSE06's edges are a mean of 0.6 eV (28%) off, counting three that we couldn't calculate as wholly wrong, and their changes between electrodes 0.47 eV (94%), with 71% of signs right. In GaN the Fermi level always came out too near the valence band, by up to 1.2 eV. In our own tests, HSE06 in the whole stack differed from its edges alone by a mean of 0.15 eV, and by up to 0.7 (25%). An electrode twice as thick moved two stacks' barriers by up to 0.07 eV (3%), and Quantum ESPRESSO matched VASP's PBEsol barriers to a mean of 0.01 eV (under 1%). Faces of nearly the same energy can have very different barriers, and the search can miss a lower one. Between HfO₂, Hf₀.₅Zr₀.₅O₂ and ZrO₂ on one electrode, beyond the usual shift between those films, 30% of the barriers differed by over 0.25 eV (14% of their mean), and the worst by 2.5 eV, which can reverse the change on switching. So such a difference may come from the face that was found, and not from the film or electrode."]}, {"quantity": "the top electrode's electron barrier with the polarisation pointing away from it, less that with it pointing towards it, in eV", "methods_and_checks": ["Each is a shorted, periodic stack at 0 K, relaxed in r²SCAN+rVV10 in VASP from one domain, with interfaces that the learned potential PET-MAD proposed. The other methods are single points on that structure. The electrodes are strained onto the film, by amounts and in cells that can differ between members. An alloy is one ordered arrangement. A stack with an electrode of pure Fe, Co or Ni has collinear spin, and any other has no spin, even if it's magnetic. A barrier is the distance from the Fermi level to the film's band edge, extrapolated to its outermost cations along the straight line of the electrostatic potential at its middle's atoms, whose slope is the field. In a polar (001) fluorite that line is fitted with a tail from each face, which falls to 31% a plane, so its field is the one that the middle would have without the faces' distortions. A cubic electrode on a perovskite starts from one registry in both polarities, and otherwise each polarity has its own lowest interfaces. A change in their bonding can outweigh the imperfect screening, and reverse the sign. The barriers' changes on switching also miss our mark. Eight are a mean of 0.7 eV (130%) from measured ones, which is worse than guessing no change. SrRuO₃'s screening length on BaTiO₃ is 2.1 and 3.4 times two measured ones. An electrode twice as thick moved two stacks' changes by 0.05 eV (14 and 10%). Faces of nearly the same energy can have very different barriers, and the search can miss a lower one. Between HfO₂, Hf₀.₅Zr₀.₅O₂ and ZrO₂ on one electrode, beyond the usual shift between those films, 30% of the barriers differed by over 0.25 eV (14% of their mean), and the worst by 2.5 eV, which can reverse the change on switching. So such a difference may come from the face that was found, and not from the film or electrode."]}, {"quantity": "the top electrode's effective screening length, in Å", "methods_and_checks": ["Each is a shorted, periodic stack at 0 K, relaxed in r²SCAN+rVV10 in VASP from one domain, with interfaces that the learned potential PET-MAD proposed. The other methods are single points on that structure. The electrodes are strained onto the film, by amounts and in cells that can differ between members. An alloy is one ordered arrangement. A stack with an electrode of pure Fe, Co or Ni has collinear spin, and any other has no spin, even if it's magnetic. A barrier is the distance from the Fermi level to the film's band edge, extrapolated to its outermost cations along the straight line of the electrostatic potential at its middle's atoms, whose slope is the field. In a polar (001) fluorite that line is fitted with a tail from each face, which falls to 31% a plane, so its field is the one that the middle would have without the faces' distortions. The effective screening length is ε₀ times the barrier's change on switching, over the displacement field's. A cubic electrode on a perovskite starts from one registry in both polarities, and otherwise each polarity has its own lowest interfaces. A change in their bonding can outweigh the imperfect screening, and reverse the sign. The barriers' changes on switching also miss our mark. Eight are a mean of 0.7 eV (130%) from measured ones, which is worse than guessing no change. SrRuO₃'s screening length on BaTiO₃ is 2.1 and 3.4 times two measured ones. An electrode twice as thick moved two stacks' changes by 0.05 eV (14 and 10%). Faces of nearly the same energy can have very different barriers, and the search can miss a lower one. Between HfO₂, Hf₀.₅Zr₀.₅O₂ and ZrO₂ on one electrode, beyond the usual shift between those films, 30% of the barriers differed by over 0.25 eV (14% of their mean), and the worst by 2.5 eV, which can reverse the change on switching. So such a difference may come from the face that was found, and not from the film or electrode."]}, {"quantity": "the built-in voltage, as the top's electron barrier less the bottom's at no displacement field, in V", "methods_and_checks": ["Each is a shorted, periodic stack at 0 K, relaxed in r²SCAN+rVV10 in VASP from one domain, with interfaces that the learned potential PET-MAD proposed. The other methods are single points on that structure. The electrodes are strained onto the film, by amounts and in cells that can differ between members. An alloy is one ordered arrangement. A stack with an electrode of pure Fe, Co or Ni has collinear spin, and any other has no spin, even if it's magnetic. A barrier is the distance from the Fermi level to the film's band edge, extrapolated to its outermost cations along the straight line of the electrostatic potential at its middle's atoms, whose slope is the field. In a polar (001) fluorite that line is fitted with a tail from each face, which falls to 31% a plane, so its field is the one that the middle would have without the faces' distortions. The four built-in voltages that we checked against measurements were a mean of 1.3 V (about 190%) off, and two had the wrong sign. Faces of nearly the same energy can have very different barriers, and the search can miss a lower one. Between HfO₂, Hf₀.₅Zr₀.₅O₂ and ZrO₂ on one electrode, beyond the usual shift between those films, 30% of the barriers differed by over 0.25 eV (14% of their mean), and the worst by 2.5 eV, which can reverse the change on switching. So such a difference may come from the face that was found, and not from the film or electrode."], "members": [{"member": "Al(001)", "note": "Its cell has 16 Å², with an electrode strained by up to 0%. It has doubts on a distorted electrode and the k-mesh. "}, {"member": "Ru-ended RuAl(001)", "note": "Its cell has 16 Å², with an electrode strained by up to 6%. It has doubts on the k-mesh and spin. "}, {"member": "TiC(001)", "note": "Its cell has 16 Å², with an electrode strained by up to 8%. It has doubts on the k-mesh. "}]}, {"quantity": "the energy polarised upwards less downwards, in J/m²", "methods_and_checks": ["Each is a shorted, periodic stack at 0 K, relaxed in r²SCAN+rVV10 in VASP from one domain, with interfaces that the learned potential PET-MAD proposed. The other methods are single points on that structure. The electrodes are strained onto the film, by amounts and in cells that can differ between members. An alloy is one ordered arrangement. A stack with an electrode of pure Fe, Co or Ni has collinear spin, and any other has no spin, even if it's magnetic. These energies have no measured values to be checked against. Faces of nearly the same energy can have very different barriers, and the search can miss a lower one. Between HfO₂, Hf₀.₅Zr₀.₅O₂ and ZrO₂ on one electrode, beyond the usual shift between those films, 30% of the barriers differed by over 0.25 eV (14% of their mean), and the worst by 2.5 eV, which can reverse the change on switching. So such a difference may come from the face that was found, and not from the film or electrode."]}]}